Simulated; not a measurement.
{"formula": "ZnIr2Se4", "space_group": "Fd-3m", "property": "Seebeck coefficient against doping and temperature", "of": {"carriers": "holes"}, "method": {"name": "Boltzmann equation at a constant relaxation time, on HSE06's bands with spin–orbit coupling, as our own script fitted them to its levels and r²SCAN's", "program": "The DFT code and BoltzTraP2 26.3.1", "known_error": "In our tests on 16 doped crystals with gaps under 1 eV in r²SCAN, it missed 66 measured coefficients by 20 μV/K in the median, and nine in ten by under 70."}, "notes": ["BoltzTraP2 interpolated the bands from 92 k-points that symmetry leaves distinct, and misses further points near the edges by about 1 meV.", "Each mass is that of one parabolic band with as many holes and the same conductivity or Seebeck coefficient.", "While one sign of carrier conducts, the coefficient depends on how the relaxation time changes with energy, and not on its length. The second set of values has scattering in proportion to the density of states, which in doped crystals missed measurements by more, nearly always falling short, and sometimes had the wrong sign.", "Doping only moves the Fermi level in the static crystal's bands, which is crude at 10²¹ per cm³. Phonon drag and polarons are left out, and whether the crystal can be so doped or so heated isn't calculated."], "caution": "Some of these results are doubtful; see the notes after them.", "values": {"net_doping_per_cm3": [1e+18, 1e+19, 1e+20, 1e+21], "seebeck_coefficient_microvolt_per_K": {"300 K": [684, 487, 295, 130], "600 K": [766, 568, 370, 176], "900 K": [791, 596, 398, 198]}, "seebeck_coefficient_with_scattering_by_density_of_states_microvolt_per_K": {"300 K": [596, 399, 209, 83], "600 K": [728, 530, 335, 166], "900 K": [764, 586, 389, 200]}, "conductivity_over_relaxation_time_1e18_per_ohm_m_s": {"300 K": [0.02, 0.2, 1.9, 15], "600 K": [0.014, 0.14, 1.4, 12], "900 K": [0.012, 0.12, 1.1, 11]}, "undoped_seebeck_coefficient_microvolt_per_K": {"900 K": -663}, "undoped_seebeck_coefficient_with_scattering_by_density_of_states_microvolt_per_K": {"900 K": -863}, "undoped_conductivity_over_relaxation_time_1e18_per_ohm_m_s": {"900 K": 0.0014}, "undoped_carriers_of_each_sign_per_cm3": {"900 K": 2e+16}, "fermi_level_below_the_valence_band_top_eV": {"300 K": [-0.14, -0.08, -0.02, 0.06], "600 K": [-0.35, -0.23, -0.11, 0.03], "900 K": [-0.57, -0.39, -0.21, -0.01]}, "conductivity_mass_in_electron_masses": {"300 K": [1.4, 1.4, 1.5, 1.9], "600 K": [2.0, 2.0, 2.1, 2.3], "900 K": [2.4, 2.4, 2.5, 2.6]}, "seebeck_mass_in_electron_masses": {"300 K": [4.4, 4.4, 4.5, 5.0], "600 K": [4.1, 4.1, 4.1, 3.9], "900 K": [3.4, 3.4, 3.4, 3.2]}, "highest_power_factor_over_relaxation_time_1e10_W_per_m_K2_s": {"300 K": 26, "600 K": 38, "900 K": 42}, "doping_at_that_power_factor_per_cm3": {"300 K": 7e+20, "600 K": 9e+20, "900 K": 1e+21}, "seebeck_coefficient_at_that_power_factor_microvolt_per_K": {"300 K": 155, "600 K": 186, "900 K": 198}, "gap_of_these_bands_eV": 1.59}, "structure": {"origin_choice": 2, "cell": {"a": 10.5}, "sites": [["Zn", "8a", 0.125, 0.125, 0.125], ["Ir", "16d", 0.5, 0.5, 0.5], ["Se", "32e", 0.2632, 0.2632, 0.2632]], "relaxed_in": "r²SCAN", "starting_structure": "a calculated one from the Open Quantum Materials Database"}, "ground_state": {"method": "r²SCAN", "program": "dft", "energy_above_hull_meV_per_atom": 25, "magnetic_order": "none"}, "notes_on_the_results": {"notes": ["The bands are r²SCAN's, corrected by a fit to HSE06's own levels at 33 k-points. Near the edges the fit misses a point that is left out of it by about 5 meV, on average.", "The bands have a gap of 1.59 eV, against a gap of 0.90 eV in r²SCAN with spin–orbit coupling.", "Within 0.3 eV of their top, the valence bands have maxima at a point near k = (0.72, 0, 0) (6 valleys). Here k is in the reciprocal axes of the conventional cell. Valleys with a barrier of under 15 meV between them count as one.", "At 900 K and light doping, the undoped crystal's own electrons and holes shrink the second set's values, which then hang on the gap.", "The undoped values hang on the gap, and the coefficient above all on the assumption that electrons and holes have the same relaxation time. At 900 K they hold only for a perfect crystal, since a real one's defects can outnumber so few carriers. At 900 K the coefficient can be tens of μV/K off, since the sums count no state over 18 kT from the Fermi level. At 300 and 600 K the gap is too wide for the sums to give them.", "The highest power factor is sought among the dopings of 10¹⁷ to 10²¹ per cm³ that give the coefficient the carriers' own sign, and leave the Fermi level within 0.5 eV of the gap. At 900 K it is still rising at one of those limits.", "The remaining notes are on the crystal's structure and ground state.", "At its size, the gap in r²SCAN is typically 20 to 40% too narrow, by our tests, and can be under half the real one."]}, "run_times": {"this_property": ["r²SCAN+SOC single point with band energies, 7 runs (14 atoms, 4×4×4 k-mesh): from 7 s (bands at 8 k-points) to 76 s (bands at 50 k-points) on 16 vCPUs, summing to 2.6 min.", "Gaussian-process model of a hybrid's correction to the bands, 3 runs: 1 s each on 4 vCPUs (Intel Xeon), summing to 3 s.", "HSE06+SOC single point with band energies, 5 runs (14 atoms, 16 k-points, bands at 6 k-points, light settings): 81 s to 2.1 min each on 32 vCPUs (Intel Xeon), summing to 8.4 min.", "BoltzTraP2, band interpolation and Boltzmann transport (14 atoms, 10 bands, 92 irreducible k-points): 5 s on 4 vCPUs (Intel Xeon).", "BoltzTraP2, band interpolation and search for valleys (14 atoms, 10 bands, 92 irreducible k-points): 5 s on 4 vCPUs (Intel Xeon).", "Together these used 5.2 vCPU-hours."]}}